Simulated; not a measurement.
{"formula": "HgInUCl6", "space_group": "P-31c", "property": "electric field gradients and quadrupole couplings", "method": {"name": "r²SCAN+rVV10", "program": "dft", "known_error": "These runs use the DFT code's usual PAW data, as the ground state did."}, "notes": ["The gradients are for atoms at rest. Vzz is the tensor's principal value of largest size. A coupling is the size of eQVzz/h, for the isotope's tabulated quadrupole moment Q (Stone, IAEA, INDC(NDS)-0833, 2021).", "Spin–orbit coupling is left out, which can move the gradients at and beside Hg, In and U. In our tests it moved some heavy elements' by next to nothing, and Bi's in Bi₂Se₃ by over half.", "We haven't compared a gradient at Hg with measurement, so the known error doesn't cover it.", "The gradients are those of the magnetic state, whose order, uneven filling of the orbitals or slight distortion can give a site a gradient or an asymmetry that the structure's symmetry forbids. Where it makes a site's atoms differ, the largest is given. An NQR line leaves out the hyperfine field of that order, which would split it.", "The remaining notes are on the crystal's structure and ground state.", "A partly filled 5f shell has several states in r²SCAN, and a calculation can end in one that is up to 0.1 eV per atom above the lowest, with another gap and another ranking of the magnetic orders. In our tests against measurement, r²SCAN bound uranium's fluorides and chlorides too strongly, by 0.06 to 0.24 eV per atom, and most at its highest valences.", "The ground state's moments on uranium are the spins alone, without the orbital moments that spin–orbit coupling brings. The real moments on uranium, and their order, may be quite different, or they may vanish.", "r²SCAN puts the filled 5f levels of uranium too high and the empty ones too low, so the real gap may be much wider than r²SCAN's, as it was by 1.5 to 2 eV in our tests of three dioxides.", "With spin–orbit coupling a gap in r²SCAN+rVV10 is usually too narrow, so it needn't be nearer the real one than the gap without.", "r²SCAN+rVV10 can choose the wrong magnetic order, or give one to a crystal that really has none."], "caution": "The crystal's structure or ground state is in some doubt; see the notes after the results.", "values": {"sites": {"Hg": {"Vzz_1e21_V_per_m2": 2.14, "asymmetry": 0.01, "Vzz_axis": "along c", "isotope": "201Hg", "quadrupole_coupling_size_MHz": 20.1, "highest_NQR_line_MHz": 10.0}, "In": {"Vzz_1e21_V_per_m2": 1.79, "asymmetry": 0.0, "isotope": "115In", "quadrupole_coupling_size_MHz": 33.4, "highest_NQR_line_MHz": 5.57}, "U": {"Vzz_1e21_V_per_m2": null}, "Cl": {"Vzz_1e21_V_per_m2": 4.07, "asymmetry": 0.79, "isotope": "35Cl", "quadrupole_coupling_size_MHz": 8.04, "highest_NQR_line_MHz": 4.42}}}, "structure": {"cell": {"a": 7.812, "c": 11.624}, "sites": [["Hg", "2b", 0, 0, 0], ["In", "2c", "1/3", "2/3", 0.25], ["U", "2d", "2/3", "1/3", 0.25], ["Cl", "12i", 0.0582, 0.4058, 0.6266]], "relaxed_in": "r²SCAN+rVV10", "starting_structure": "a calculated one from the Alexandria database"}, "ground_state": {"method": "r²SCAN+rVV10", "program": "dft", "energy_above_hull_meV_per_atom": 201, "magnetic_order": "antiferromagnetic"}, "notes_on_the_results": {"notes": ["In 10²¹ V/m², Vzz comes out as +9.65 (asymmetry 0.00) at U. That isn't given as a value, since the f shell may be partly filled, and this calculation can't be relied on for which of its orbitals are filled.", "The remaining notes are on the crystal's structure and ground state.", "The crystal's relaxation moved far from the starting structure.", "The crystal's strongest bonds, judged by their lengths, formed layers before its relaxation, and now form a three-dimensional network.", "The spins lie 7.4 Å or more apart and hardly couple, so they would be paramagnetic at all but the lowest temperatures.", "The ground state's band edges weren't searched for again with spin–orbit coupling, so its gap with that may be too wide."]}, "run_times": {"this_property": ["r²SCAN+rVV10 single point with electric field gradients (36 atoms, 48 k-points, spin-polarised): 4.7 min on 16 vCPUs (Intel Xeon)."]}}